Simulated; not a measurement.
{"reaction": "[CrO₂F₂(OH)]⁻ + HF ⇌ [CrO₂F₃]⁻ + H₂O", "what": "Exchange of hydroxide, oxide or water for HF, to give Cr(VI) with 3 × fluoride, at a net charge of −1", "ligand": {"name": "fluoride", "as_a_neutral_molecule": "HF", "SMILES_without_its_movable_protons,_and_with_its_donors_numbered": "[F-:1]"}, "about": "An equilibrium in water at 25 °C and infinite dilution, of the sort that decides what wet etches, cleans and polishes dissolve and keep in solution. A complex here has one central atom, and is given in its lowest form found, with whatever number of bound waters that has. Ions and ligands are crossed to fill series, so many of these species would really precipitate, polymerise or react further, or form too slowly to be seen, and none of that is considered.", "series": ["Exchange of hydroxide, oxide or water for HF, to give M(VI) with 3 × fluoride, at a net charge of −1", "Exchange of hydroxide, oxide or water for L, with a charge of 0, to give Cr(VI) with 3 × L, at a net charge of −1", "Exchange of hydroxide, oxide or water for HF, to give Cr(VI) with n × fluoride, at a net charge of −1", "Exchange of hydroxide, oxide or water for HF, to give Cr(VI) with 3 × fluoride, at a net charge of q"], "method": {"solvent": "There are two models of the water, both inside a continuum. The fuller one gives each solute 12 explicit outer waters, beyond any that are bound to its centre. The other has no outer waters. The continuum has no hydrogen bonds, and hydrates small or highly charged ions too weakly, so without outer waters a reaction that neutralises charge is often too favourable by many powers of ten.", "structures": "The learned potential OrbMol-v2, with a cheap continuum and corrections from DFT, searched the number of bound waters, the donors, the protons' places, the shape and the conformation. The lowest forms were then relaxed in B3LYP-D4 by PySCF, in C-PCM water with SMD's radii, with def2-SVP on H to F, def2-TZVP on heavier atoms (less the main groups' f functions), and diffuse functions on N, chalcogens and halogens. They were ranked by their free energy in ωB97M-V, the main method, less 8 kJ/mol for each bound water, which is our estimate of its gain from outer waters. The lowest was given outer waters, as were any close second and any likely form with one or two more bound waters, which may last only among outer ones. The lowest of those was then taken, by that method and the potential's vibrations, or by DFT's own where those were in doubt. It's used in every method. The model with no outer waters uses the form from which that cluster was begun, which needn't be its own lowest. Except under its clusters, a species is described below as it is with no outer waters.", "outer_waters": "The learned potential searched about 250 arrangements of the outer waters on that form, and B3LYP-D4 relaxed the whole of the likeliest cluster in which the solute keeps its protons and ligands. Its vibrations are from one-sided differences of DFT's forces, less the potential's estimate of their anharmonic error. A solute X has the chemical potential of X(H₂O)₁₂, less that of (H₂O)₁₂ at a twelfth of the liquid's concentration. One minimum so stands for the liquid's many arrangements. Bound waters may come off as it relaxes, which leaves more than 12 outer ones, and those further ones are subtracted at water's own chemical potential. The solute's conformation isn't searched again among the waters, so it may keep an inner hydrogen bond that they would really open. A free ligand, or an ion with only water's ligands, usually has the mean of two or three independent searches. Any CCSD(T) value with outer waters is ωB97M-V's, plus what CCSD(T) changes in the reaction without them, in which each proton is for this counted as H₃O⁺ less H₂O. There is none if a species has another form among the waters.", "free_energies": "All methods share the terms for nuclear motion: a rigid rotor with B3LYP-D4's unscaled harmonic vibrations, from differences of its forces, with Grimme's free-rotor entropy for modes under about 100 cm⁻¹. Small imaginary wavenumbers, which waters' nearly free turns often give, count as real. The terms include the spin's multiplicity and the symmetry number, which for a complex and its clusters is that of its donors on the nearest ideal polyhedron, halved if it's chiral and its ligand isn't. A linear complex has the whole molecule's, if that is larger. Other forms, conformers and orbital degeneracy aren't counted. Solutes are at 1 mol/L, and water is the pure liquid.", "stand_ins": "So it searched again, with a closed-shell element standing in for the centre, for the forms and outer waters of [CrO₂F₂(OH)]⁻, and for the forms and outer waters of [CrO₂F₃]⁻. DFT relaxed both results with the real element, and the second was taken if it was clearly lower or a new form.", "energies": "Final energies are single points by PySCF, in the def2-TZVPD basis with density fitting, in SMD's continuum of water at 25 °C, with SMD18's radii for Br and I and at least 2 Å for each metal. Elements past Kr have def2's scalar-relativistic core potentials, and there is no other relativity, no spin–orbit coupling and no counterpoise correction. The second continuum is C-PCM, with 1.2 times the van der Waals radii (1.32 Å for H, and at least 2.4 Å for metals) and no surface tensions. The values in a vacuum are on the same structures. There most ions with two or more negative charges don't bind their last electrons, which only the basis holds in. CCSD(T) is a composite estimate of its basis limit in a vacuum, with ωB97M-V's solvation energy added: Hartree–Fock in quadruple zeta, MP2's correlation extrapolated from triple and quadruple zeta (both by PySCF), and Psi4's DLPNO-CCSD(T) less its local MP2 in triple zeta, with its normal cut-offs, but for a tight one on pairs and looser ones on triples. The bases are jun-cc-pV(n+d)Z for H, B to F and Al to Cl, cc-pwCVnZ for the d block, and aug-cc-pwCVnZ less its highest diffuse shell for the heavier p block, with core potentials from Cu on. The d block's outer cores and the heavier p block's d shells are correlated, and other cores are frozen. On 14 small reactions of ours, the local approximation was 0.014 eV (0.6% of their mean size) from canonical CCSD(T) on average, and at most 0.04 eV (3%), and bound every complex a little too weakly. The local approximation can err more for a metal's oxo ions than for other species. On seven such reactions it was within 0.04 eV of canonical CCSD(T) for four, and off by 1.0, 2.2 and 2.3 powers of ten for the rest, the last being for HMnO₄'s pKa with no outer waters, which it puts at −2.0 against the canonical −4.3 (about 50% off).", "water": "With outer waters, a water molecule's chemical potential is the step from (H₂O)₁₂ to (H₂O)₁₃, by the means of about 16 searches of each. Without them, it's that of one molecule in the continuum, at 55.34 mol/L.", "properties": "Charges, spins and Wiberg's bond orders are of ωB97M-V's orbitals in SMD, in intrinsic atomic orbitals that are built on the free atoms' Hartree–Fock orbitals. The frontier levels are that calculation's too, where the lowest empty one is often a diffuse state, and the dipole is about the centre of mass.", "tests": "Of 464 species that were searched again with twice the starts, 13 came out over 14 kJ/mol lower with outer waters, which is 2.5 powers of ten in a constant, and 13 as much higher. The largest fall was 25 kJ/mol. Of 925 searches of outer waters on ions that had several, 1 ended over 25 kJ/mol above their middle one, or the lower of two. Such a stray is left out, but wouldn't be noticed in a complex with a ligand, which nearly always has only one. In 189 reactions with no outer waters, ωB97M-V/def2-QZVPPD was 2.9 kJ/mol from the main method on average (4.2% of their free energies' mean size). In 189 reactions with no outer waters, ωB97M-V by Psi4 was 0.9 kJ/mol from the main method on average (1.3% of their free energies' mean size).", "runs": "The runs below include those on rival forms, whose warnings needn't apply to the forms that are used."}, "doubts": ["Some of these results are doubtful; see the notes after them."], "results": [{"model": "with 12 outer waters", "equation": "[CrO₂F₂(OH)]⁻ + HF ⇌ [CrO₂F₃]⁻ + H₂O", "known_error": "We found too few measured constants of this sort to check it. As a rough guide, this is the check of our binding constants. Against 553 binding constants that were measured, or follow from measured constants, ωB97M-V's values with 12 outer waters were 2.5 powers of ten off on average (50% of their mean size), with a mean error of +1.8.", "scatter": "Independent searches of one solute's outer waters scatter by about 6 kJ/mol, which here is a standard deviation of about 1.5 in the value.", "log₁₀ K of exchange": {"ωB97M-V": 1.5, "r²SCAN-D4": -1.3}}, {"model": "with no outer waters", "equation": "[CrO₂F₂(OH)]⁻ + HF ⇌ [CrO₂F₃]⁻ + H₂O", "known_error": "We found too few measured constants of this sort to check it. As a rough guide, this is the check of our binding constants. Against 553 binding constants that were measured, or follow from measured constants, ωB97M-V's values with no outer waters were 9.3 powers of ten off on average (185% of their mean size), with a mean error of +9.3.", "log₁₀ K of exchange": {"ωB97M-V": 5.3, "PBE0-D3(BJ)": 5.0, "r²SCAN-D4": 5.6, "LC-ωPBE-D3(BJ)": 6.0}, "in_another_continuum": {"ωB97M-V in C-PCM": 5.2}}], "free_energy's_parts_kJ_per_mol": {"ωB97M-V energy in a vacuum": -39.8, "ωB97M-V SMD solvation": 0.2, "B3LYP-D4 nuclear motion, with spin and symmetry": 9.3, "total with no outer waters": -30.3, "ωB97M-V change to the model with outer waters": 21.9, "total with 12 outer waters": -8.4}, "species": [{"species": "[CrO₂F₂(OH)]⁻", "spin": "singlet", "coordination_number": 5, "shape": "trigonal bipyramidal", "opposite_each_other": ["F and F"], "bonds_to_the_centre": [{"donor": "F", "B3LYP-D4_lengths_Å": [1.832, 1.872], "ωB97M-V_bond_orders": [0.52, 0.47]}, {"donor": "O", "B3LYP-D4_lengths_Å": [1.574, 1.574], "ωB97M-V_bond_orders": [1.82, 1.82]}, {"donor": "OH", "B3LYP-D4_lengths_Å": [1.84], "ωB97M-V_bond_orders": [0.67]}], "ωB97M-V_charges_e": {"Cr": 1.56, "F, on average": -0.6, "OH": -0.45, "O, on average": -0.45}, "most_positive_proton": {"on": "O", "ωB97M-V_charge_e": 0.395, "B3LYP-D4_bond_length_Å": 0.973}, "ωB97M-V_levels_eV": {"highest filled": -11.21, "lowest empty": -1.678}, "ωB97M-V_dipole_D": 1.41, "ωB97M-V_SMD_solvation_energy_kJ_per_mol": -234.4, "CCSD_T1_diagnostic": 0.0345, "B3LYP-D4_zero_point_energy_kJ_per_mol": 63.7, "symmetry_number": 2, "searched": {"relaxations by the learned potential": 264, "constitutions ranked by DFT": 7, "forms that DFT began to relax": 13}, "its_clusters_with_outer_waters": [{"hydrogen_bonds_given_to_the_outer_waters": 1, "hydrogen_bonds_taken_from_them": 6, "ωB97M-V_charge_on_them_e": -0.12, "B3LYP-D4_bonds_to_the_centre_Å": {"F": [1.817, 1.954], "O": [1.577, 1.581], "OH": [1.77]}, "ωB97M-V_chemical_potential_less_that_with_no_outer_waters_kJ_per_mol": 18.3}]}, {"species": "HF", "spin": "singlet", "most_positive_proton": {"on": "F", "ωB97M-V_charge_e": 0.511, "B3LYP-D4_bond_length_Å": 0.936}, "ωB97M-V_most_negative_donor's_charge_e": -0.51, "ωB97M-V_levels_eV": {"highest filled": -14.327, "lowest empty": 2.126}, "ωB97M-V_dipole_D": 2.17, "ωB97M-V_SMD_solvation_energy_kJ_per_mol": -17.9, "CCSD_T1_diagnostic": 0.01, "B3LYP-D4_zero_point_energy_kJ_per_mol": 23.4, "symmetry_number": 1, "searched": {"relaxations by the learned potential": 88, "constitutions ranked by DFT": 1, "forms that DFT began to relax": 1}, "its_clusters_with_outer_waters": [{"hydrogen_bonds_given_to_the_outer_waters": 1, "hydrogen_bonds_taken_from_them": 2, "ωB97M-V_charge_on_them_e": 0.17, "ωB97M-V_chemical_potential_less_that_with_no_outer_waters_kJ_per_mol": -12.1}, {"hydrogen_bonds_given_to_the_outer_waters": 1, "hydrogen_bonds_taken_from_them": 1, "ωB97M-V_charge_on_them_e": 0.16, "ωB97M-V_chemical_potential_less_that_with_no_outer_waters_kJ_per_mol": -9.1}, {"hydrogen_bonds_given_to_the_outer_waters": 1, "hydrogen_bonds_taken_from_them": 2, "ωB97M-V_charge_on_them_e": 0.17, "ωB97M-V_chemical_potential_less_that_with_no_outer_waters_kJ_per_mol": -8.6}]}, {"species": "[CrO₂F₃]⁻", "spin": "singlet", "coordination_number": 5, "shape": "trigonal bipyramidal", "opposite_each_other": ["F and F"], "bonds_to_the_centre": [{"donor": "F", "B3LYP-D4_lengths_Å": [1.818, 1.841, 1.841], "ωB97M-V_bond_orders": [0.53, 0.51, 0.51]}, {"donor": "O", "B3LYP-D4_lengths_Å": [1.565, 1.565], "ωB97M-V_bond_orders": [1.87, 1.87]}], "ωB97M-V_charges_e": {"Cr": 1.59, "F, on average": -0.59, "O, on average": -0.41}, "ωB97M-V_levels_eV": {"highest filled": -11.878, "lowest empty": -1.862}, "ωB97M-V_dipole_D": 1.71, "ωB97M-V_SMD_solvation_energy_kJ_per_mol": -221.3, "CCSD_T1_diagnostic": 0.0346, "B3LYP-D4_zero_point_energy_kJ_per_mol": 34.2, "symmetry_number": 2, "searched": {"relaxations by the learned potential": 352, "constitutions ranked by DFT": 4, "forms that DFT began to relax": 10}, "B3LYP-D4_harmonic_wavenumbers_cm⁻¹": "85 255 310 314 325 373 393 449 525 609 1031 1051", "B3LYP-D4_atoms_Å": "Cr 0.000 0.000 0.000; F 1.827 -0.203 -0.103; F -1.720 0.555 -0.351; F 0.330 1.083 -1.422; O -0.007 0.456 1.497; O -0.320 -1.529 -0.094", "its_clusters_with_outer_waters": [{"hydrogen_bonds_given_to_the_outer_waters": 0, "hydrogen_bonds_taken_from_them": 4, "ωB97M-V_charge_on_them_e": -0.13, "B3LYP-D4_bonds_to_the_centre_Å": {"F": [1.799, 1.813, 1.899], "O": [1.56, 1.567]}, "ωB97M-V_chemical_potential_less_that_with_no_outer_waters_kJ_per_mol": 21.2}], "the_first_cluster's_B3LYP-D4_atoms_Å": "Cr 0.000 0.000 0.000; F 0.309 1.670 -0.851; F -0.778 -1.370 0.896; F -1.554 0.827 0.370; O 1.281 0.112 0.884; O 0.327 -0.793 -1.311; O 4.450 1.341 -0.801; H 3.979 0.563 -1.179; H 3.739 1.940 -0.472; O -0.028 5.623 -2.650; H -0.642 5.933 -1.968; H 0.838 5.443 -2.187; O 2.434 5.156 -1.675; H 2.774 4.637 -2.446; H 2.444 4.505 -0.938; O 5.636 2.518 -2.935; H 6.238 3.202 -2.606; H 5.251 2.097 -2.120; O 1.928 4.838 -5.893; H 1.674 5.715 -5.525; H 2.514 4.439 -5.211; O 3.222 -0.881 -1.962; H 2.267 -0.925 -1.781; H 3.579 -1.699 -1.583; O 0.915 7.173 -4.733; H 1.562 7.798 -4.372; H 0.530 6.721 -3.944; O 2.101 2.431 2.796; H 1.780 1.532 2.617; H 2.921 2.300 3.299; O -0.317 3.666 -4.641; H 0.404 4.024 -5.210; H -0.350 4.309 -3.899; O 2.442 3.035 0.104; H 1.644 2.574 -0.233; H 2.387 2.930 1.081; O 3.236 3.575 -3.780; H 4.128 3.219 -3.551; H 2.601 2.833 -3.629; O 1.238 1.703 -3.465; H 0.601 2.331 -3.885; H 0.943 1.643 -2.535"}], "notes_on_the_results": {"doubts": ["[CrO₂F₂(OH)]⁻: CCSD's T1 diagnostic is large, at 0.034, so CCSD(T) is less sure than usual.", "[CrO₂F₃]⁻: CCSD's T1 diagnostic is large, at 0.035, so CCSD(T) is less sure than usual."]}, "run_times": ["a search by a learned potential (OrbMol-v2, with a cheap continuum), with single points and forces by B3LYP-D4 in C-PCM water in PySCF, 2 runs (9 to 10 atoms): 52 to 85 s each on 8 vCPUs (AMD EPYC).", "relaxation of the likeliest forms by B3LYP-D4 in C-PCM water, in PySCF, 6 runs (2 to 10 atoms): 16 to 184 s each on 4 vCPUs (AMD EPYC, Intel Xeon).", "a search by a learned potential (OrbMol-v2, with a cheap continuum and a closed-shell stand-in for the centre), with single points and forces by B3LYP-D4 in C-PCM water in PySCF, 2 runs (9 to 10 atoms): 51 to 59 s each on 8 vCPUs (AMD EPYC).", "a search by a learned potential (OrbMol-v2, with a cheap continuum), with single points by B3LYP-D4 in C-PCM water in PySCF, 2 runs (2 to 3 atoms): 18 to 21 s each on 8 vCPUs (AMD EPYC).", "vibrations by B3LYP-D4 in C-PCM water, in PySCF, 4 runs (2 to 7 atoms): 5 to 150 s each on 4 vCPUs (AMD EPYC, Intel Xeon).", "def2-TZVPD single points in PySCF, in four functionals in SMD water, and in ωB97M-V also in C-PCM and a vacuum, 5 runs (2 to 7 atoms): 9 to 212 s each on 4 vCPUs (AMD EPYC).", "a search of outer waters by a learned potential (OrbMol-v2, with a cheap continuum), 5 runs (38 to 43 atoms): 374 to 795 s each on 32 vCPUs (AMD EPYC, Intel Xeon).", "relaxation with outer waters by B3LYP-D4 in C-PCM water, in PySCF, 7 runs (38 to 43 atoms): 313 to 2,332 s each on 16 vCPUs (AMD EPYC, Intel Xeon).", "a search of outer waters by a learned potential (OrbMol-v2, with a cheap continuum), with a closed-shell stand-in for the centre, 2 runs (42 to 43 atoms): 769 to 997 s each on 32 vCPUs (AMD EPYC, Intel Xeon).", "vibrations with outer waters by B3LYP-D4 in C-PCM water, in PySCF, 5 runs (38 to 43 atoms): 856 to 1,943 s each on 32 vCPUs (AMD EPYC).", "def2-TZVPD single points in PySCF, in three functionals in SMD water, 2 runs (42 to 43 atoms): 1,115 to 1,356 s each on 16 vCPUs (AMD EPYC).", "def2-TZVPD single points in PySCF, in three functionals in SMD water, 3 runs (38 atoms): 551 to 857 s each on 8 vCPUs (AMD EPYC, Intel Xeon)."]}